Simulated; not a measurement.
{"formula": "KAl2(PO4)2F·4H2O", "space_group": "Pba2", "property": "spin–orbit splittings at the band edges", "method": {"name": "r²SCAN with spin–orbit coupling", "program": "dft", "known_error": "In our tests on 11 semiconductors with no atom heavier than tellurium, r²SCAN's split-off energies were typically 5% under the measured ones (in Carrier and Wei, arXiv:cond-mat/0403409), while its gaps are usually too narrow, and its spin splittings have had only one test against measurement (Sakano et al., arXiv:1205.3005)."}, "notes": ["The bands, and so the gap, were made self-consistent with spin–orbit coupling, with no atom moved.", "Coordinates of k are in the reciprocal axes of the conventional cell.", "The remaining notes are on the crystal's structure and ground state.", "The gap in r²SCAN+rVV10 is typically 20 to 30% too narrow, by our tests."], "structure": {"cell": {"a": 9.249, "b": 9.712, "c": 5.474}, "sites": [["K", "2a", 0, 0, 0.0011], ["Al", "4c", 0.1431, 0.3906, 0.0464], ["H", "4c", 0.0178, 0.729, 0.3637], ["H", "4c", 0.1468, 0.227, 0.4006], ["H", "4c", 0.2156, 0.8845, 0.4404], ["H", "4c", 0.2252, 0.5392, 0.4109], ["P", "4c", 0.1452, 0.6764, 0.7939], ["O", "4c", 0.0204, 0.324, 0.8133], ["O", "4c", 0.0725, 0.248, 0.2761], ["O", "4c", 0.1846, 0.7091, 0.5266], ["O", "4c", 0.2105, 0.536, 0.8614], ["O", "4c", 0.2021, 0.7864, 0.9693], ["O", "4c", 0.2369, 0.9585, 0.3227], ["F", "2b", 0, 0.5, 0.1803]], "relaxed_in": "r²SCAN+rVV10", "starting_structure": "a measured one from the Crystallography Open Database"}, "values": {"r²SCAN_gap_without_the_coupling_eV": 5.88, "r²SCAN_gap_with_the_coupling_eV": 5.88, "valence_top_at": "near k = (0.5, 0.5, 0.17)", "conduction_bottom_at": "Γ", "valence_spin_splitting_meV": 0, "conduction_spin_splitting_meV": 0, "conduction_spin_splitting_coefficient_α_eV_Å": "under 0.05"}, "ground_state": {"method": "r²SCAN+rVV10", "program": "dft", "energy_above_hull_meV_per_atom": 0, "magnetic_order": "none"}, "notes_on_the_results": {"notes": ["Without the coupling, neither edge is a threefold level that lies clear of the other bands, so no split-off energy is given.", "Spins at the valence edge: the band's two branches lie within 1 meV of each other. The edge lies 0.191 Å⁻¹ from the zone-boundary point k = (0.5, 0.5, 0), where time reversal makes them meet, and 10 meV higher than the band there. That is more than the splitting, so the edge has been moved by something else, and no linear coefficient describes it.", "Spins at the conduction edge: the band's two branches lie within 1 meV of each other. Near Γ they have no splitting that is linear in k, or one with a coefficient under 0.05 eV Å."]}, "run_times": {"this_property": ["r²SCAN single point (52 atoms, 24 k-points): 34 s on 4 vCPUs (AMD EPYC).", "r²SCAN single point (52 atoms, 90 k-points): 51 s on 16 vCPUs (Intel Xeon).", "r²SCAN single point with band energies, 2 runs (52 atoms, 24 k-points): 20 s (bands at 12 k-points) and 35 s (bands at 59 k-points) on 16 vCPUs (AMD EPYC).", "r²SCAN+SOC single point with band energies (52 atoms, 24 k-points, with a search for the band edges over many further k-points): 2.8 min on 16 vCPUs (AMD EPYC).", "Together these used 75 vCPU-minutes."]}}